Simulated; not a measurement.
{"formula": "SrLaCrO4", "space_group": "I4mm", "property": "surface energy and band edges", "of": {"face": "(0 0 1)", "terminations": ["O, with Sr at 0.34 Å beneath it as cut", "O, with La at 0.27 Å beneath it as cut"]}, "method": {"name": "r²SCAN+U (U = 1 eV on Cr) on a slab", "program": "dft"}, "notes": ["The cut breaks 6.7 La–O (2.36 Å) and 6.7 Sr–O (2.43 Å) bonds per nm², for the two new faces together.", "The slab's two sides differ, so its energy and stress are their means, and any pair of numbers is in the order of the terminations.", "With a U, the d or f electrons at a face may have several states, and no other was sought.", "The slab is bare and stoichiometric. A learned potential (PET-OMat) chose its cut.", "The remaining notes are on the crystal's structure and ground state.", "In our tests on oxides, the gap in r²SCAN with a U missed measured ones by 0.5 eV on average, and was about as often too wide as too narrow.", "r²SCAN+U can choose the wrong magnetic order, or give one to a crystal that really has none."], "caution": "Some of these results are doubtful; see the notes after them.", "structure": {"cell": {"a": 3.871, "c": 12.416}, "sites": [["Sr", "2a", 0, 0, 0], ["La", "2a", 0, 0, 0.2824], ["Cr", "2a", 0, 0, 0.6387], ["O", "2a", 0, 0, 0.4724], ["O", "2a", 0, 0, 0.804], ["O", "4b", 0, 0.5, 0.1458]], "relaxed_in": "r²SCAN+U (U = 1 eV on Cr)", "starting_structure": "a calculated one, made by putting other elements into a structure from the Materials Project or the Crystallography Open Database and relaxing it with the learned potential PET-OMat", "slab": {"atoms": 42, "thickness_A": 18.6, "surface_cell": {"a": 5.47, "b": 5.48, "gamma": 90.0}}}, "values": {"mean_surface_energy_J_per_m2": null, "ionisation_energy_eV": null, "electron_affinity_eV": null}, "ground_state": {"method": "r²SCAN+U", "program": "dft", "energy_above_hull_meV_per_atom": 0, "magnetic_order": "antiferromagnetic"}, "notes_on_the_results": {"notes": ["Those differ slightly, which adds to the error of any difference between the runs, and can by itself fail a check.", "As cut, the slab has an electric field inside, from a polar cut or from charge that passes between its sides, and it wasn't relaxed. Another termination of this face needn't have one. Such a field tilts a slab's levels, and makes its energy depend on its thickness. So its figures are unreliable, and none is given as a value."], "on_the_method": {"known_error": "None applies, since it gives no value."}}, "run_times": {"this_property": ["The learned potential PET-OMat, first guess at the structure, which DFT may not use (14 atoms): 10 s on 4 vCPUs (AMD EPYC).", "The learned potential PET-OMat, screening and relaxations of candidate slabs, 6 runs: from 71 s (at most 96 atoms, 1 face) to 5.0 min (at most 96 atoms, 10 faces) on 16 vCPUs (AMD EPYC), summing to 16 min.", "r²SCAN+U single point, 2 runs (42 atoms, spin-polarised, cell with vacuum): 2.8 min (16 k-points) and 15 min (100 k-points) on 16 vCPUs (AMD EPYC).", "r²SCAN+U single point, 4 runs (14 atoms, spin-polarised): from 14 s (4×4×4 k-mesh) to 22 s (81 k-points) on 4 vCPUs (AMD EPYC), summing to 73 s.", "r²SCAN+U single point, 18 runs (spin-polarised): from 14 s (14 atoms, 78 k-points) to 15 min (70 atoms, 56 k-points, cell with vacuum) on 16 vCPUs, summing to 66 min.", "r²SCAN+U relaxation in a fixed cell, 4 runs (spin-polarised, cell with vacuum): from 42 s (28 atoms, 9 k-points, 6 steps) to 8.0 min (126 atoms, 6 k-points, 7 steps) on 16 vCPUs, summing to 12 min.", "r²SCAN+U single point with band energies, 2 runs (spin-polarised, cell with vacuum): 2.3 min (42 atoms, 12 k-points, bands at 29 k-points) and 7.7 min (126 atoms, 6 k-points, bands at 14 k-points) on 16 vCPUs (AMD EPYC).", "r²SCAN+U single point with band energies (14 atoms, 36 k-points, bands at 1 k-point, spin-polarised): 11 s on 4 vCPUs (AMD EPYC).", "HSE06 single point (14 atoms, 36 k-points, spin-polarised): 13 s on 16 vCPUs (AMD EPYC).", "HSE06 single point, 2 runs (spin-polarised, cell with vacuum): 83 s (28 atoms, 6 k-points) and 4.2 min (84 atoms, 2 k-points) on 16 vCPUs (AMD EPYC).", "Together these used 34 vCPU-hours.", "These runs were for 7 cuts of its faces together."]}}